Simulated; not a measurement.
{"material": "P6₄22 TaSi₂(10-11) on I4/mmm Hf₃Te₂(001)", "family": "joints between two conductors", "design": {"substrate": "Hf3Te2", "film": "TaSi2", "fit": 1}, "method": "One abrupt interface between two stoichiometric slabs in vacuum, at 0 K, with the film strained to the substrate. Indices are on the axes of each space group's standard setting. Each crystal was relaxed beforehand in r²SCAN+rVV10 in VASP. The learned potential PET-MAD ranked its faces and endings, and with D3 chose the arrangement, and but for magnetic metals and some other magnets set the film's thinning and inner displacements and each slab's far face, which DFT holds as they are. r²SCAN+rVV10 in our DFT code (PAW, 480 eV, dipole correction) relaxed up to 6 Å on each side of the interface, and the same atoms of each slab alone, for up to three pairs of endings. The values are those of the pair with the highest work of separation less the cost of its two cuts, which is the potential's less what the bare slabs gain in DFT.", "check_against_measurements": {"summary": "The works were compared with published values for 30 pairs. The 6 pairs of solid elements, whose values rest on estimated surface energies, were 0.27 J/m² off (root mean square), but the 24 of a metal on a carbide, nitride or boride, mostly measured as liquid drops and then raised by 28% (the median by which the solid metals' calculated surface energies exceed their liquids' measured surface tensions), were 1.3 J/m² too high on average, and their differences hardly beat predicting none (1.15 against 1.26 J/m²). The work functions of 41 faces, nearly all of elements, were 0.31 eV off, and 0.11 eV too low on average. Works between other compounds, and the distance, are unchecked. About a fifth of the library was added after this comparison: most of its magnets, ordered alloys and semimetals, every crystal of over 24 atoms, and those with Pr, Nd or a noble gas.", "properties": {"work of separation": {"bar": "missed, with an error in a change of 1.18 J/m², against a bar of 0.45 and 1.44 for predicting no change", "least_change_taken_as_resolved": "1.45 J/m²"}, "contact potential": {"bar": "missed, with an error in a change of 0.41 eV, against a bar of 0.30 and 0.82 for predicting no change", "least_change_taken_as_resolved": "0.45 eV"}}}, "warnings": ["Nothing tests how far the two crystals would react in time, or whether this interface could be grown. Other faces, endings or oxygen contents can give very different values."], "substrate": {"formula": "Hf3Te2", "space_group": "I4/mmm", "lattice_lengths_A": [3.68, 3.68, 18.276], "face": "(001)", "cells_in_the_ending": 1, "outer_planes_before_relaxing": "Te, Hf at 1.3 Å", "on_the_relaxed_bare_face": "each element's outermost atom lies at a depth of 0.0 Å for Te and 1.3 Å for Hf", "bare_work_function_eV": 4.06}, "film": {"formula": "TaSi2", "space_group": "P6_422", "lattice_lengths_A": [4.767, 4.767, 6.553], "face": "(10-11)", "cells_in_the_ending": 1, "outer_planes_before_relaxing": "Si, TaSi at 0.5 Å, Ta at 1.1 Å, TaSi at 1.7 Å", "on_the_relaxed_bare_face": "each element's outermost atom lies at a depth of 0.0 Å for Si and 0.6 Å for Ta", "note": "The lattice lengths are the unstrained crystal's, and the bare levels the strained film's.", "bare_work_function_eV": 4.61}, "fit": "3 cells of TaSi₂(10-11) on 8 of Hf₃Te₂(001), with [01-1-1] along [1-10], in 108.3 Å² and 188 atoms; the film is strained by +2.9% and −5.0% in the plane and +1.2% along its normal", "values": {"work_of_separation_J_per_m2": 0.65, "shortest_distance_across_A": 2.87, "contact_potential_eV": 0.55}, "standard_errors": {}, "definitions": {"work_of_separation_J_per_m2": "The energy to part the interface into two relaxed slabs, with the film still strained.", "shortest_distance_across_A": "The shortest distance between an atom of the substrate and one of the film.", "contact_potential_eV": "The film's work function less the substrate's, on the bare faces that join."}, "search": ["the learned potential PET-MAD, with D3's dispersion, relaxed 30 placings of 3 pairs of endings, and has a work of separation of 0.94 J/m² for this one", "Hf₃Te₂ ends, before relaxing and in one cell of its face, in Te, Hf at 1.3 Å", "TaSi₂ ends, before relaxing and in one cell of its face, in Si, TaSi at 0.5 Å, Ta at 1.1 Å, TaSi at 1.7 Å", "TaSi₂ is chiral, and the search may have laid it in either hand"], "other_endings": ["in the same DFT with TaSi₂ ending in Si, Si at 0.7 Å, TaSi at 1.2 Å, Ta at 1.8 Å (the cut goes through a plane of Si₂, and leaves it partly filled, with Si), which ranks 0.08 J/m² behind: contact potential +0.54 eV and work of separation 0.42 J/m², with a bare work function of 4.60 eV for TaSi₂ and Si–Te nearest across (its joined cell's furthest atom, of Si, moved 1.08 Å)", "in the same DFT with TaSi₂ ending in Si₂, Si at 0.7 Å, TaSi at 1.2 Å, Ta at 1.8 Å, which ranks 0.19 J/m² behind: contact potential +0.89 eV and work of separation 0.42 J/m², with a bare work function of 4.95 eV for TaSi₂ and Si–Te nearest across (its joined cell's furthest atom, of Si, moved 1.31 Å; less sure, for a rearranged joined cell and a rearranged bare slab)"], "bonding": "shortest distance across 2.87 Å (Ta–Te, the film's atom first); contacts within 1.17 times their covalent radii and 0.7 Å of both atoms' shortest: Ta–Te 4.6 per nm² at 2.87–3.57 Å, Si–Te 1.8 per nm² at 2.88–2.91 Å, Si–Hf 0.9 per nm² at 3.24 Å", "structure": {"cell_A": [[7.36, 7.36, 0.0], [-7.36, 7.36, 0.0], [0.0, 0.0, 44.8]], "symbols": "Te Hf Hf Hf Te Te Hf Hf Hf Te Te Hf Hf Hf Te Te Hf Hf Hf Te Te Hf Hf Hf Te Te Hf Hf Hf Te Te Hf Hf Hf Te Te Hf Hf Hf Te Te Hf Hf Hf Te Te Hf Hf Hf Te Te Hf Hf Hf Te Te Hf Hf Hf Te Te Hf Hf Hf Te Te Hf Hf Hf Te Te Hf Hf Hf Te Te Hf Hf Hf Te Si Si Si Si Ta Ta Ta Si Si Si Si Si Si Ta Ta Ta Si Si Si Si Si Si Ta Ta Ta Si Si Si Si Si Si Ta Ta Ta Si Si Si Si Si Si Ta Ta Ta Si Si Si Si Si Si Ta Ta Ta Si Si Si Si Si Si Ta Ta Ta Si Si Si Si Si Si Ta Ta Ta Si Si Si Si Si Si Ta Ta Ta Si Si Si Si Si Si Ta Ta Ta Si Si Si Si Si Si Ta Ta Ta Si Si Si Si Si Si Ta Ta Ta Si Si", "substrate_atoms": 80, "positions_from_the_learned_potential_A": [[-1.84, 5.52, 7.16], [-3.68, 3.68, 8.48], [-1.84, 5.52, 10.16], [-3.68, 3.68, 11.86], [-1.84, 5.52, 13.18], [-3.68, 3.68, 16.26], [-1.84, 5.52, 17.58], [-3.61, 3.65, 19.26], [-1.78, 5.55, 20.95], [0.07, 7.43, 22.25], [-1.84, 9.2, 7.16], [-3.68, 7.36, 8.48], [-1.84, 9.2, 10.16], [-3.68, 7.36, 11.86], [-1.84, 9.2, 13.18], [-3.68, 7.36, 16.26], [-1.84, 9.2, 17.58], [-3.66, 7.42, 19.25], [-1.84, 9.22, 20.97], [0.09, 11.06, 22.17], [-5.52, 9.2, 7.16], [-7.36, 7.36, 8.48], [-5.52, 9.2, 10.16], [0.0, 0.0, 11.86], [1.84, 1.84, 13.18], [0.0, 0.0, 16.26], [1.84, 1.84, 17.58], [7.3, 7.41, 19.28], [1.79, 1.85, 20.99], [3.63, 3.65, 22.36], [1.84, 5.52, 7.16], [0.0, 3.68, 8.48], [1.84, 5.52, 10.16], [0.0, 3.68, 11.86], [1.84, 5.52, 13.18], [0.0, 3.68, 16.26], [1.84, 5.52, 17.58], [-0.04, 3.64, 19.31], [1.83, 5.52, 20.93], [3.65, 7.32, 22.36], [1.84, 9.2, 7.16], [0.0, 7.36, 8.48], [1.84, 9.2, 10.16], [0.0, 7.36, 11.86], [1.84, 9.2, 13.18], [0.0, 7.36, 16.26], [1.84, 9.2, 17.58], [0.0, 7.39, 19.26], [1.9, 9.2, 20.9], [-3.71, 3.82, 22.21], [-5.52, 5.52, 7.16], [0.0, 11.04, 8.48], [-5.52, 5.52, 10.16], [0.0, 11.04, 11.86], [-5.52, 5.52, 13.18], [0.0, 11.04, 16.26], [-5.52, 5.52, 17.58], [-0.03, 11.01, 19.23], [-5.53, 5.53, 20.78], [-3.71, 7.33, 22.18], [-1.84, 12.88, 7.16], [-3.68, 11.04, 8.48], [-1.84, 12.88, 10.16], [3.68, 3.68, 11.86], [5.52, 5.52, 13.18], [3.68, 3.68, 16.26], [5.52, 5.52, 17.58], [3.67, 3.68, 19.3], [-1.86, 12.86, 20.97], [0.05, 14.61, 22.3], [-1.84, 1.84, 7.16], [3.68, 7.36, 8.48], [-1.84, 1.84, 10.16], [3.68, 7.36, 11.86], [-1.84, 1.84, 13.18], [3.68, 7.36, 16.26], [-1.84, 1.84, 17.58], [3.73, 7.35, 19.3], [5.52, 9.18, 21.18], [0.03, 3.71, 22.38], [1.2, 10.4, 37.57], [3.65, 10.45, 37.64], [-1.49, 11.51, 37.05], [-4.12, 5.56, 36.58], [0.69, 7.95, 36.46], [-2.08, 9.08, 35.86], [2.52, 10.37, 35.24], [0.01, 10.44, 35.28], [-2.72, 11.53, 34.78], [-0.62, 7.85, 34.13], [1.83, 12.78, 34.16], [-3.45, 4.2, 33.5], [1.16, 10.45, 33.0], [-1.35, 10.37, 32.94], [3.24, 9.11, 32.38], [0.46, 7.92, 31.8], [-2.04, 7.99, 31.74], [2.58, 11.56, 31.25], [-2.71, 10.32, 30.61], [-0.26, 10.32, 30.61], [1.81, 9.11, 29.97], [-0.9, 7.98, 29.51], [3.95, 10.37, 29.46], [1.18, 11.58, 28.88], [-1.62, 10.36, 28.28], [-4.09, 5.54, 28.22], [0.51, 9.09, 27.77], [2.6, 10.3, 27.15], [-2.3, 7.82, 27.16], [-0.19, 11.55, 26.54], [-3.01, 5.48, 25.78], [1.9, 12.81, 25.99], [-0.91, 9.08, 25.48], [3.68, 10.4, 24.87], [1.22, 10.29, 24.88], [-1.38, 11.59, 24.46], [-6.16, 7.95, 37.57], [-3.71, 7.99, 37.64], [-1.49, 1.7, 37.05], [-4.12, 10.46, 36.58], [0.69, 12.86, 36.46], [5.28, 6.63, 35.86], [-4.84, 7.92, 35.24], [0.01, 0.63, 35.28], [4.64, 9.08, 34.78], [-0.62, 12.75, 34.13], [1.83, 2.96, 34.16], [-3.45, 9.1, 33.5], [-6.2, 8.0, 33.0], [6.01, 7.91, 32.94], [-4.12, 6.66, 32.38], [0.46, 12.82, 31.8], [5.32, 5.54, 31.74], [-4.78, 9.1, 31.25], [4.65, 7.86, 30.61], [-0.26, 0.51, 30.61], [-5.55, 6.65, 29.97], [-0.91, 12.9, 29.5], [-3.41, 7.91, 29.47], [1.18, 1.76, 28.87], [5.76, 7.91, 28.25], [-4.11, 10.46, 28.22], [0.52, 14.02, 27.75], [-4.74, 7.86, 27.14], [5.05, 5.41, 27.09], [-0.25, 1.74, 26.39], [-3.0, 10.42, 25.86], [1.89, 3.0, 25.99], [6.51, 6.65, 25.42], [-3.57, 7.99, 24.87], [-6.04, 7.86, 24.92], [-1.57, 1.76, 24.21], [1.2, 5.49, 37.57], [3.65, 5.54, 37.64], [-1.49, 6.61, 37.05], [3.24, 8.01, 36.58], [0.69, 3.04, 36.46], [-2.08, 4.18, 35.86], [2.52, 5.47, 35.24], [0.01, 5.54, 35.28], [-2.72, 6.62, 34.78], [-0.62, 2.94, 34.13], [1.83, 7.87, 34.16], [3.91, 6.65, 33.5], [1.16, 5.55, 33.0], [-1.35, 5.46, 32.94], [3.24, 4.21, 32.38], [0.46, 3.01, 31.8], [-2.04, 3.09, 31.74], [2.58, 6.65, 31.25], [-2.71, 5.41, 30.61], [-0.26, 5.41, 30.61], [1.81, 4.2, 29.97], [-0.9, 3.08, 29.49], [3.94, 5.47, 29.43], [1.18, 6.66, 28.87], [-1.6, 5.45, 28.28], [3.26, 8.0, 28.22], [0.51, 4.19, 27.74], [2.62, 5.41, 27.07], [-2.31, 2.96, 27.13], [-0.21, 6.64, 26.48], [4.37, 7.95, 25.75], [1.89, 7.94, 25.99], [-0.87, 4.19, 25.38], [3.74, 5.49, 24.68], [1.26, 5.44, 24.87], [-1.44, 6.59, 24.34]], "relaxed_positions_A": [[-1.84, 5.52, 7.16], [-3.68, 3.68, 8.48], [-1.84, 5.52, 10.16], [-3.68, 3.68, 11.86], [-1.84, 5.52, 13.18], [-3.68, 3.68, 16.26], [-1.84, 5.52, 17.58], [-3.64, 3.64, 19.3], [-1.81, 5.51, 21.0], [0.0, 7.38, 22.28], [-1.84, 9.2, 7.16], [-3.68, 7.36, 8.48], [-1.84, 9.2, 10.16], [-3.68, 7.36, 11.86], [-1.84, 9.2, 13.18], [-3.68, 7.36, 16.26], [-1.84, 9.2, 17.58], [-3.67, 7.4, 19.29], [-1.84, 9.22, 21.01], [0.04, 11.05, 22.23], [-5.52, 9.2, 7.16], [-7.36, 7.36, 8.48], [-5.52, 9.2, 10.16], [0.0, 0.0, 11.86], [1.84, 1.84, 13.18], [0.0, 0.0, 16.26], [1.84, 1.84, 17.58], [7.35, 7.38, 19.28], [1.81, 1.84, 21.05], [3.65, 3.67, 22.41], [1.84, 5.52, 7.16], [0.0, 3.68, 8.48], [1.84, 5.52, 10.16], [0.0, 3.68, 11.86], [1.84, 5.52, 13.18], [0.0, 3.68, 16.26], [1.84, 5.52, 17.58], [-0.02, 3.66, 19.3], [1.82, 5.53, 21.01], [3.66, 7.32, 22.44], [1.84, 9.2, 7.16], [0.0, 7.36, 8.48], [1.84, 9.2, 10.16], [0.0, 7.36, 11.86], [1.84, 9.2, 13.18], [0.0, 7.36, 16.26], [1.84, 9.2, 17.58], [-0.0, 7.38, 19.27], [1.86, 9.18, 21.01], [-3.7, 3.75, 22.35], [-5.52, 5.52, 7.16], [0.0, 11.04, 8.48], [-5.52, 5.52, 10.16], [0.0, 11.04, 11.86], [-5.52, 5.52, 13.18], [0.0, 11.04, 16.26], [-5.52, 5.52, 17.58], [-0.0, 11.02, 19.26], [-5.51, 5.51, 20.92], [-3.68, 7.32, 22.35], [-1.84, 12.88, 7.16], [-3.68, 11.04, 8.48], [-1.84, 12.88, 10.16], [3.68, 3.68, 11.86], [5.52, 5.52, 13.18], [3.68, 3.68, 16.26], [5.52, 5.52, 17.58], [3.67, 3.68, 19.32], [-1.85, 12.87, 21.02], [0.06, 14.64, 22.3], [-1.84, 1.84, 7.16], [3.68, 7.36, 8.48], [-1.84, 1.84, 10.16], [3.68, 7.36, 11.86], [-1.84, 1.84, 13.18], [3.68, 7.36, 16.26], [-1.84, 1.84, 17.58], [3.71, 7.35, 19.32], [5.54, 9.17, 21.22], [0.02, 3.72, 22.37], [1.16, 10.42, 37.92], [3.61, 10.46, 37.99], [-1.53, 11.53, 37.4], [-4.17, 5.58, 36.93], [0.65, 7.97, 36.81], [-2.12, 9.1, 36.21], [2.47, 10.39, 35.59], [-0.03, 10.46, 35.63], [-2.76, 11.55, 35.13], [-0.67, 7.87, 34.48], [1.79, 12.8, 34.51], [-3.49, 4.21, 33.85], [1.11, 10.47, 33.35], [-1.39, 10.38, 33.29], [3.2, 9.13, 32.73], [0.42, 7.93, 32.15], [-2.09, 8.01, 32.1], [2.53, 11.57, 31.6], [-2.75, 10.33, 30.96], [-0.3, 10.34, 30.96], [1.77, 9.12, 30.33], [-0.94, 8.02, 29.85], [3.91, 10.4, 29.79], [1.14, 11.59, 29.23], [-1.66, 10.39, 28.61], [-4.16, 5.59, 28.54], [0.48, 9.11, 28.1], [2.54, 10.33, 27.46], [-2.37, 7.86, 27.47], [-0.27, 11.6, 26.82], [-3.03, 5.62, 26.15], [1.85, 12.82, 26.29], [-0.96, 9.12, 25.81], [3.66, 10.56, 25.16], [1.18, 10.33, 25.19], [-1.38, 11.62, 24.7], [-6.2, 7.96, 37.92], [-3.75, 8.01, 37.99], [-1.53, 1.72, 37.4], [-4.17, 10.48, 36.93], [0.65, 12.87, 36.81], [5.24, 6.65, 36.21], [-4.89, 7.94, 35.59], [-0.03, 0.65, 35.63], [4.6, 9.1, 35.13], [-0.67, 12.77, 34.48], [1.79, 2.98, 34.51], [-3.49, 9.12, 33.85], [-6.25, 8.02, 33.35], [5.97, 7.93, 33.29], [-4.16, 6.68, 32.73], [0.42, 12.84, 32.15], [5.27, 5.56, 32.1], [-4.83, 9.12, 31.6], [4.61, 7.88, 30.96], [-0.3, 0.52, 30.96], [-5.59, 6.67, 30.33], [-0.95, 12.94, 29.83], [-3.46, 7.95, 29.79], [1.14, 1.77, 29.22], [5.71, 7.94, 28.57], [-4.17, 10.5, 28.52], [0.5, 14.03, 28.09], [-4.81, 7.89, 27.44], [4.98, 5.43, 27.41], [-0.32, 1.78, 26.67], [-3.04, 10.53, 26.13], [1.84, 3.01, 26.27], [6.44, 6.67, 25.76], [-3.64, 8.06, 25.15], [-6.14, 7.89, 25.17], [-1.58, 1.85, 24.45], [1.16, 5.51, 37.92], [3.61, 5.56, 37.99], [-1.53, 6.63, 37.4], [3.19, 8.03, 36.93], [0.65, 3.06, 36.81], [-2.12, 4.19, 36.21], [2.47, 5.49, 35.59], [-0.03, 5.55, 35.63], [-2.76, 6.64, 35.13], [-0.67, 2.96, 34.48], [1.79, 7.89, 34.51], [3.87, 6.67, 33.85], [1.11, 5.56, 33.35], [-1.39, 5.48, 33.29], [3.2, 4.22, 32.73], [0.42, 3.03, 32.15], [-2.09, 3.1, 32.1], [2.53, 6.67, 31.6], [-2.75, 5.43, 30.96], [-0.3, 5.43, 30.96], [1.77, 4.22, 30.33], [-0.94, 3.12, 29.83], [3.9, 5.5, 29.76], [1.14, 6.67, 29.21], [-1.65, 5.47, 28.62], [3.2, 8.04, 28.52], [0.49, 4.2, 28.09], [2.55, 5.44, 27.39], [-2.36, 2.98, 27.45], [-0.26, 6.69, 26.8], [4.34, 8.08, 26.04], [1.85, 7.94, 26.28], [-0.94, 4.25, 25.76], [3.69, 5.58, 25.02], [1.2, 5.46, 25.15], [-1.42, 6.68, 24.69]], "largest_force_eV_per_A": 0.034}, "run_times": ["structure search with the learned potential PET-MAD and D3 (188 atoms): 289 s on 16 vCPUs (AMD EPYC).", "r²SCAN+rVV10 relaxation of a slab in our DFT code, 7 runs (80 to 188 atoms): 101 to 1,858 s each on 16 vCPUs (AMD EPYC, Intel Xeon).", "r²SCAN+rVV10 single point of a slab in our DFT code, 3 runs (188 atoms): 302 to 484 s each on 60 vCPUs (AMD EPYC, Intel Xeon).", "r²SCAN+rVV10 single point of a slab in our DFT code, 4 runs (80 to 108 atoms): 92 to 211 s each on 16 vCPUs (AMD EPYC, Intel Xeon)."]}